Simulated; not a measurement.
{"formula": "Y2Co2SnGeC", "space_group": "Cm", "property": "Bader charges", "method": {"name": "r²SCAN, with Bader's analysis of the density", "program": "our DFT code", "known_error": "In our tests on over 100 crystals, our DFT code's and VASP's mean charges of an element differed by 0.01 e in the median, and by about 0.3 e at most, in perchlorates, where our DFT code's match a calculation with all the electrons."}, "notes": ["Sites are numbered by element in the order of the structure's list, and are given only where an element's atoms differ by 0.05 e or more.", "A Bader charge is not an oxidation state: in a salt it's usually smaller, and in an alloy it also counts how the atoms share the space.", "Our own script averages the atoms' charges, and gives any maximum of the density on a bond between two like atoms of a non-metal or metalloid to those atoms.", "Electrons between the atoms, as in an electride, count as an atom's unless the density has a maximum there.", "The values leave out spin–orbit coupling.", "The remaining notes are on the crystal's structure and ground state.", "r²SCAN puts the magnetic metals Cr, Fe and Co too low in energy beside many of their compounds, so one that has been made can seem unstable, most of all where that element is among its competing phases.", "r²SCAN can give a metal moments that are too large, or that the real one lacks, and can choose the wrong order."], "values": {"mean_charges_e": {"Y": 1.71, "Co": -0.18, "Sn": -0.76, "Ge": -0.9, "C": -1.39}, "charges_of_unlike_sites_e": {"Co1": -0.16, "Co2": -0.2}, "mean_basin_volumes_Å3": {"Y": 15.4, "Co": 14.2, "Sn": 26.1, "Ge": 22.5, "C": 13.5}}, "structure": {"cell": {"a": 11.034, "b": 3.998, "c": 7.015, "beta": 128.4}, "sites": [["Y", "2a", 0, 0, 0], ["Y", "2a", 0.1111, 0, 0.5681], ["Co", "2a", 0.3605, 0, 0.1815], ["Co", "2a", 0.7303, 0, 0.3377], ["Sn", "2a", 0.3936, 0, 0.577], ["Ge", "2a", 0.72, 0, 0.9863], ["C", "2a", 0.5489, 0, 0.2724]], "relaxed_in": "r²SCAN", "starting_structure": "a calculated one from the Open Quantum Materials Database"}, "ground_state": {"method": "r²SCAN", "program": "our DFT code", "energy_above_hull_meV_per_atom": 41, "magnetic_order": "antiferromagnetic"}, "run_times": {"this_property": ["Our DFT code, r²SCAN single point with Bader charges (28 atoms, 288 k-points, spin-polarised): 16 min on 16 vCPUs (AMD EPYC)."]}}